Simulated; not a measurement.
{"formula": "Li3VO4·6H2O", "space_group": "R3", "property": "band gap under pressure", "method": {"name": "r²SCAN, from cells of slightly less and more volume with the shape and atoms relaxed, at 0 K", "program": "dft", "known_error": "In our tests of r²SCAN on nine mostly stiff crystals without moments, the gap's dE/d ln V was on average 1.0 eV from the measured one and its dE/dP 7 meV per GPa, though a soft crystal's error per GPa can be many times that."}, "notes": ["The remaining notes are on the crystal's structure and ground state.", "In a chromate or an alkali metal's vanadate, the gap in r²SCAN can be too wide, as four were by 15 to 23% in our tests."], "caution": "Some of these results are doubtful; see the notes after them.", "values": {"gap_slope_with_pressure_meV_per_GPa": 11.0, "gap_slope_with_log_volume_eV": -0.48, "least_direct_gap_slope_with_log_volume_eV": -0.49, "hydrostatic_bulk_modulus_GPa": 43.4}, "structure": {"cell": {"a": 9.581, "c": 8.663}, "sites": [["Li", "9b", 0.0385, 0.8146, 0], ["V", "3a", 0, 0, 0.564], ["O", "3a", 0, 0, 0.3662], ["O", "9b", 0.0102, 0.7609, 0.2242], ["O", "9b", 0.1646, 0.4624, 0.6022], ["O", "9b", 0.1822, 0.0344, 0.6323], ["H", "9b", 0.0017, 0.8491, 0.2767], ["H", "9b", 0.0854, 0.3462, 0.618], ["H", "9b", 0.1191, 0.781, 0.2553], ["H", "9b", 0.1726, 0.4724, 0.4873]], "relaxed_in": "r²SCAN", "starting_structure": "a calculated one from the Materials Project"}, "ground_state": {"method": "r²SCAN", "program": "dft", "energy_above_hull_meV_per_atom": 5, "band_gap_eV": 4.52, "magnetic_order": "none"}, "notes_on_the_results": {"notes": ["With 2% less and more volume (steps of 0.02 in ln V), and the shape and atoms relaxed, the pressure changes by +0.91 and −0.83 GPa, which is a bulk modulus of 43.4 GPa. Each 1% of volume changes a by 0.31% and c by 0.38%.", "The r²SCAN gap changes by +9 meV when squeezed and by −10 meV when stretched, so dE/d ln V is −0.48 eV and dE/dP is 11.0 meV per GPa.", "The least direct gap changes by +10 meV when squeezed and by −10 meV when stretched, so its dE/d ln V is −0.49 eV and its dE/dP is 11.4 meV per GPa.", "A slope of under 1 eV in the volume is within the method's error, so even its sign is unsure."]}, "run_times": {"this_property": ["r²SCAN relaxation in a fixed cell, 5 runs (26 atoms, 160 k-points): from 9 s (1 step) to 19 s (6 steps) on 16 vCPUs, summing to 71 s.", "r²SCAN single point with band energies, 3 runs (26 atoms, 54 k-points, bands at 40 k-points): 6 to 9 s each on 16 vCPUs (AMD EPYC), summing to 22 s.", "Together these used 25 vCPU-minutes."]}}